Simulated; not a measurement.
{"formula": "Ba6GeO2", "space_group": "C2/m", "property": "plasma frequency and Fermi velocity", "method": {"name": "r²SCAN+rVV10", "program": "The DFT code and BoltzTraP2 26.3.1", "known_error": "In our tests on 28 metals, its plasma frequencies missed the measured ones by 13% in the median and were mostly too high, most of all in the magnets Fe and FeSn, at 1.7 and 2.6 times the measured."}, "notes": ["BoltzTraP2 interpolated the bands from 457 irreducible k-points. The sums over the Fermi surface are at 300 K, without spin–orbit coupling. The plasma frequency is Drude's, unscreened. All electrons are taken to have one mean free path λ, which isn't calculated. Correlations that make electrons heavier are left out.", "These are the figures of the magnetic order that is given, and can change much with that order.", "The remaining notes are on the crystal's structure and ground state.", "r²SCAN+rVV10 can give a metal moments that are too large, or that the real one lacks, and can choose the wrong order."], "caution": "Some of these results are doubtful; see the notes after them.", "values": {"plasma_frequency_eV": 1.03, "rms_fermi_velocity_1e5_m_per_s": 2.72, "resistivity_times_mean_free_path_1e-16_ohm_m2": 132, "lowest_plasma_frequency_eV": 0.72, "highest_plasma_frequency_eV": 1.18, "resistivity_times_mean_free_path_along_best_axis_1e-16_ohm_m2": 103, "resistivity_times_mean_free_path_along_worst_axis_1e-16_ohm_m2": 256, "spin_polarisation_of_current_percent": 79}, "structure": {"cell": {"a": 15.011, "b": 5.561, "c": 10.527, "beta": 129.14}, "sites": [["Ba", "4i", 0.0174, 0, 0.3265], ["Ba", "4i", 0.2848, 0, 0.1442], ["Ba", "4i", 0.3438, 0, 0.7871], ["Ge", "2a", 0, 0, 0], ["O", "4i", 0.1955, 0, 0.8365]], "relaxed_in": "r²SCAN+rVV10", "starting_structure": "a calculated one from the Alexandria database"}, "ground_state": {"method": "r²SCAN+rVV10", "program": "dft", "energy_above_hull_meV_per_atom": 73, "magnetic_order": "ferromagnetic", "kind_of_order_is_decided_in_this_method": false}, "notes_on_the_results": {"notes": ["The plasma frequency is 1.18 eV along b, 1.14 along a and 0.72 normal to the ab plane, with a root mean square of 1.03.", "The resistivity times λ is 103 × 10⁻¹⁶ Ω m² along a, 110 along b and 256 normal to the ab plane, with a harmonic mean of 132.", "The mean plasma frequency is 0.98 eV for the spin of the positive moments and 0.33 eV for the spin of the negative moments, which add in squares. In these sums the two spins have 0.17 and 0.04 states per eV and atom, with root-mean-square velocities of 2.82 and 2.14 × 10⁵ m/s. With one relaxation time, the current's spin polarisation is 79%, in favour of the spin of the positive moments.", "In this method it has few carriers, whose number rests on a slight overlap of the bands, so these figures are only rough.", "The remaining notes are on the crystal's structure and ground state.", "The magnetic order is undecided, since no order with opposed spins was tried."]}, "run_times": {"this_property": ["r²SCAN+rVV10 single point with band energies, 5 runs (9 atoms, 288 k-points, spin-polarised): from 51 s (bands at 320 k-points) to 74 s (bands at 457 k-points) on 16 vCPUs (AMD EPYC), summing to 5.1 min.", "BoltzTraP2, band interpolation and Boltzmann transport, 3 runs (9 atoms): from 3 s (8 bands, 69 irreducible k-points) to 4 s (9 bands, 457 irreducible k-points) on 4 vCPUs (AMD EPYC), summing to 10 s.", "Together these used 82 vCPU-minutes."]}}